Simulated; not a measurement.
{"formula": "AuInBi", "space_group": "C2/m", "property": "electric field gradients and quadrupole couplings", "method": {"name": "r²SCAN+rVV10", "program": "dft", "known_error": "These runs use's own PAW data, which differ from the ground state's."}, "notes": ["Spin–orbit coupling is left out, which can move the gradients at and beside Au, In and Bi. In our tests it moved some heavy elements' by next to nothing, and Bi's in Bi₂Se₃ by over half."], "caution": "Some of these results are doubtful; see the notes after them.", "structure": {"cell": {"a": 7.869, "b": 4.564, "c": 9.046, "beta": 107.31}, "sites": [["Au", "4i", 0.0955, 0, 0.2878], ["In", "4i", 0.2056, 0, 0.6154], ["Bi", "4i", 0.3766, 0, 0.135]], "relaxed_in": "r²SCAN+rVV10", "starting_structure": "a calculated one from the Alexandria database"}, "values": {"sites": {"Au": {"Vzz_1e21_V_per_m2": 10.9, "asymmetry": 0.02, "isotope": "197Au", "quadrupole_coupling_size_MHz": 144, "highest_NQR_line_MHz": 71.8}, "In": {"Vzz_1e21_V_per_m2": 3.8, "asymmetry": 0.02, "isotope": "115In", "quadrupole_coupling_size_MHz": 70.9, "highest_NQR_line_MHz": 11.8}, "Bi": {"Vzz_1e21_V_per_m2": 6.99, "asymmetry": 0.15, "Vzz_axis": "at 66° to its shortest bond (to Au)", "isotope": "209Bi", "quadrupole_coupling_size_MHz": 71.3, "highest_NQR_line_MHz": 11.9}}}, "ground_state": {"method": "r²SCAN+rVV10", "program": "dft", "energy_above_hull_meV_per_atom": 38, "magnetic_order": "none"}, "notes_on_the_results": {"notes": ["The gradients are for atoms at rest. Vzz is the tensor's principal value of largest size. A coupling is the size of eQVzz/h, for the isotope's tabulated quadrupole moment Q (Stone, IAEA, INDC(NDS)-0833, 2021, and for Bi arXiv:2503.19488).", "At Bi, a coarser mesh of k-points changes the gradient by 9%.", "By Löwdin's projections in the DFT code, Bi's p orbital along the axis of Vzz holds 1.02 electrons, and the two across it 1.09 each on average. These counts move charge from anions to cations, so they compare only between sites with like neighbours, and to about 0.03 electron. In our tests an imbalance of under 0.2 electron followed the gradient poorly.", "The gradient at Au is less sure than the known error says. Those of linear gold(I) were 11 to 38% too small, and those of square-planar gold(III) up to 1.9 mm/s off, most of all where the measured one is near zero.", "At Au and In, a coarser mesh of k-points may change the gradient by up to a quarter, or by 0.04 × 10²¹ V/m² where it is small.", "The remaining notes are on the crystal's structure and ground state.", "The crystal's structure is within 0.1 Å of space group R-3m."]}, "run_times": {"this_property": ["r²SCAN+rVV10 single point with electric field gradients (6 atoms, 2,592 k-points): 64 s on 16 vCPUs (Intel Xeon).", "r²SCAN+rVV10 single point with electric field gradients on a coarser k-mesh as a check (6 atoms, 1,176 k-points): 93 s on 4 vCPUs (Intel Xeon).", "r²SCAN+rVV10 single point (6 atoms, 605 k-points): 14 s on 16 vCPUs (AMD EPYC).", "Together these used 27 vCPU-minutes."]}}